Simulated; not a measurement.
{"formula": "B2O3", "space_group": "P3_121", "property": "Bader charges", "method": {"name": "r²SCAN, with Bader's analysis of the density", "program": "our DFT code", "known_error": "In our tests on over 100 crystals, our DFT code's and VASP's mean charges of an element differed by 0.01 e in the median, and by about 0.3 e at most, in perchlorates, where our DFT code's match a calculation with all the electrons."}, "notes": ["A Bader charge is not an oxidation state: in a salt it's usually smaller, and in an alloy it also counts how the atoms share the space.", "Our own script averages the atoms' charges, and gives any maximum of the density on a bond between two like atoms of a non-metal or metalloid to those atoms.", "The remaining notes are on the crystal's structure and ground state.", "The gap in r²SCAN is typically 20 to 30% too narrow, by our tests."], "structure": {"cell": {"a": 4.344, "c": 8.388}, "sites": [["B", "6c", 0.1675, 0.3973, 0.8914], ["O", "3a", 0.8403, 0, "1/3"], ["O", "6c", 0.1441, 0.5458, 0.4621]], "relaxed_in": "r²SCAN", "starting_structure": "a measured one from the Crystallography Open Database"}, "values": {"mean_charges_e": {"B": 2.45, "O": -1.63}, "mean_basin_volumes_Å3": {"B": 1.4, "O": 14.3}}, "ground_state": {"method": "r²SCAN", "program": "our DFT code", "energy_above_hull_meV_per_atom": 0, "magnetic_order": "none"}, "run_times": {"this_property": ["Our DFT code, r²SCAN single point with Bader charges (15 atoms, 375 k-points): 27 s on 4 vCPUs (AMD EPYC)."]}}